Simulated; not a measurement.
{"material": "amorphous Nb₁O₁.₈₂N₀.₄₅ on monolayer MoSe₂", "family": "amorphous insulators on monolayer channels", "design": {"channel": "MoSe2", "host": "Nb", "guest": null, "share": 0.1, "nitrogen": 0.2}, "what": "one periodic stack of amorphous Nb₁O₁.₈₂N₀.₄₅ and monolayer MoSe₂, with two interfaces", "formula": "Mo12Nb37H8N17O71Se24", "method": "A stack is periodic, with one perfect trigonal prismatic sheet of 12 formula units between the two faces of a film of the insulator. The film was melted and quenched alone by the learned potential PET-MAD, with every mass set to 25 u, and four hydrogens on each face, which extra anions balance (two H₂O in an oxide). Restraints kept it within 21 Å, the anions apart, and each hydrogen on an anion near its face. That potential, with D3's dispersion, laid the sheet on the film and set the stack's height. Then r²SCAN+rVV10 relaxed its atoms for up to about eight steps at Γ, and r²SCAN at one other k-point lined up the sheet and the film's middle by the potentials at their atoms. The insulator's edges are medians over 6 cells of the glass alone, which PET-MAD quenched and r²SCAN relaxed. They are from PBE0 with 1/ε∞ of exact exchange, in one snapshot of PET-MAD's zero-point and 300 K vibrations. The sheet is cut from the 2H crystal, as r²SCAN+rVV10 relaxes that. Its edges are the free sheet's in HSE06, each moved as spin–orbit coupling moves r²SCAN's. The code is our DFT code, but for the crystal, the spin–orbit shifts and the glass's ε∞, which are VASP's.", "check_against_measurements": {"summary": "This method failed its check, against 20 barriers for holes by photoemission on MoS₂ and WS₂ of one or more layers. A change of insulator was 1.31 eV off (root mean square), where 0.5 was allowed and predicting no change gives 1.28. The values were 1.0 eV off, and the worst, one each of TiO₂ and ZnO, 2.5 eV. Three changes of channel on silica were 0.95 eV off, against 0.57. Six conduction edges by internal photoemission were from 0.4 eV too low to 1.4 eV too high. These figures are from before hydrogen was tethered to the anions in the melt. The channel's gap, which the barrier for electrons subtracts, is unchecked, as are the density, the permittivity and the bonds.", "properties": {}}, "caveats": ["The barriers rest on the dipoles of the film's faces, which the potential and the assumed amount of hydrogen set, and the standard errors leave that out. The potential feels no long-range field, and nothing keeps a film unpolarised. So a stack's barriers are for the film's middle, between faces whose own can differ by 2 eV. An insulator that is grown on a sheet may meet it quite differently, and its screening of the sheet's gap isn't included.", "A stack has a gap if r²SCAN gives it over 0.3 eV at its one k-point. The others are averaged in, and the mean is unsound if they are the majority.", "By our own rule, a cell is partly crystallised if its cations' strongest Bragg peak is over half a perfect crystal's. Glassy ones have 0.15 to 0.4 of it, and some lie between.", "The hybrid's gaps of these glasses can miss those of real films by about 2 eV either way. Silica's is 9.9 eV against a measured 8.9 (Afanas'ev and Stesmans, 2000).", "The quick quench leaves defects in some films, such as molecules of water, or silicon with under four anions."], "this_stack": {"electron_barrier_ev": -0.25, "hole_barrier_ev": 2.194, "r2scan_gap_at_one_k_point_ev": 0.964}, "mean_of_all_stacks": {"electron_barrier_ev": -0.264, "hole_barrier_ev": 2.208, "percent_with_a_gap": 93.75}, "partly_crystallised": false, "strongest_bragg_peak_of_the_cations": 0.222, "closest_pair_across_without_hydrogen": {"atoms": "Se–O", "angstrom": 3.18}, "hydrogens_on_no_anion": 0, "oxygens_with_two_or_more_hydrogens": 1, "quench_ps": 13.8, "structure_from_learned_potential": {"lattice_angstrom": [[11.46, 0.0, 0.0], [-5.73, 9.924, 0.0], [0.0, 0.0, 26.719]], "sites_fractional": [["Mo", 0.1531, 0.674, 0.0532], ["Se", 0.8201, 0.3412, 0.991], ["Se", 0.8203, 0.3409, 0.1152], ["Mo", 0.3208, 0.0085, 0.0534], ["Se", 0.9864, 0.6738, 0.9912], ["Se", 0.987, 0.6744, 0.1151], ["Mo", 0.1534, 0.174, 0.053], ["Se", 0.8202, 0.8405, 0.9912], ["Se", 0.8198, 0.8409, 0.1149], ["Mo", 0.3194, 0.5071, 0.0525], ["Se", 0.9874, 0.1744, 0.9909], ["Se", 0.9867, 0.1741, 0.1147], ["Mo", 0.4873, 0.8422, 0.0525], ["Se", 0.1524, 0.5072, 0.9909], ["Se", 0.1533, 0.5072, 0.1148], ["Mo", 0.4873, 0.3415, 0.0538], ["Se", 0.154, 0.0077, 0.9912], ["Se", 0.1537, 0.0078, 0.1151], ["Mo", 0.6536, 0.674, 0.053], ["Se", 0.3208, 0.3404, 0.9911], ["Se", 0.3195, 0.3415, 0.115], ["Mo", 0.8208, 0.0079, 0.0528], ["Se", 0.4873, 0.6745, 0.9907], ["Se", 0.4856, 0.6751, 0.1136], ["Mo", 0.654, 0.1752, 0.0531], ["Se", 0.3184, 0.8402, 0.9917], ["Se", 0.3212, 0.8412, 0.115], ["Mo", 0.8202, 0.5071, 0.0533], ["Se", 0.4872, 0.1765, 0.9922], ["Se", 0.4874, 0.1747, 0.1155], ["Mo", 0.9872, 0.841, 0.0531], ["Se", 0.6535, 0.5067, 0.9913], ["Se", 0.6542, 0.5087, 0.1154], ["Mo", 0.9861, 0.3404, 0.0529], ["Se", 0.6547, 0.0089, 0.9908], ["Se", 0.6539, 0.008, 0.1143], ["O", 0.8868, 0.3585, 0.6399], ["O", 0.0851, 0.8429, 0.7365], ["O", 0.2538, 0.3005, 0.8302], ["O", 0.5661, 0.8831, 0.226], ["N", 0.5693, 0.7333, 0.3177], ["O", 0.3951, 0.4219, 0.3499], ["O", 0.4803, 0.551, 0.4637], ["Nb", 0.5243, 0.1834, 0.7452], ["Nb", 0.6817, 0.4591, 0.6955], ["O", 0.6419, 0.1348, 0.7763], ["O", 0.3401, 0.8149, 0.6543], ["N", 0.7886, 0.8275, 0.4048], ["O", 0.9963, 0.6844, 0.8074], ["O", 0.7586, 0.6821, 0.5027], ["Nb", 0.565, 0.1223, 0.3544], ["O", 0.0625, 0.6358, 0.6665], ["Nb", 0.4023, 0.3709, 0.785], ["Nb", 0.6012, 0.4886, 0.493], ["O", 0.0518, 0.3894, 0.5143], ["O", 0.4653, 0.0316, 0.6943], ["O", 0.6608, 0.2678, 0.6836], ["Nb", 0.3668, 0.9847, 0.6258], ["O", 0.9416, 0.5423, 0.5703], ["O", 0.4993, 0.7898, 0.4079], ["Nb", 0.8467, 0.1628, 0.3265], ["O", 0.0933, 0.3388, 0.604], ["O", 0.8775, 0.7136, 0.6015], ["O", 0.7168, 0.3545, 0.3622], ["O", 0.6444, 0.8242, 0.4926], ["Nb", 0.9148, 0.668, 0.5373], ["Nb", 0.1275, 0.0112, 0.7112], ["Nb", 0.0276, 0.632, 0.7431], ["O", 0.3002, 0.1166, 0.7307], ["Nb", 0.2984, 0.7923, 0.3978], ["Nb", 0.0878, 0.4549, 0.4509], ["Nb", 0.5393, 0.3869, 0.354], ["O", 0.9715, 0.458, 0.7616], ["O", 0.9928, 0.9021, 0.3235], ["O", 0.5646, 0.6388, 0.2178], ["Nb", 0.8405, 0.8816, 0.4789], ["O", 0.5007, 0.3466, 0.7243], ["Nb", 0.901, 0.8918, 0.6055], ["Nb", 0.3857, 0.8348, 0.7232], ["O", 0.2223, 0.7033, 0.7476], ["O", 0.3033, 0.3984, 0.7326], ["N", 0.4589, 0.0328, 0.8912], ["Nb", 0.3542, 0.0386, 0.8341], ["Nb", 0.2619, 0.7608, 0.524], ["N", 0.834, 0.0537, 0.4908], ["O", 0.5786, 0.0041, 0.6082], ["N", 0.7336, 0.8686, 0.59], ["O", 0.4866, 0.1738, 0.611], ["O", 0.2829, 0.0804, 0.4714], ["O", 0.3098, 0.502, 0.2778], ["O", 0.1841, 0.4998, 0.6715], ["O", 0.3502, 0.3576, 0.6316], ["Nb", 0.4624, 0.1161, 0.4853], ["O", 0.179, 0.392, 0.4128], ["O", 0.4272, 0.9398, 0.3543], ["O", 0.3534, 0.898, 0.4558], ["O", 0.8151, 0.3174, 0.8565], ["O", 0.8566, 0.588, 0.7099], ["O", 0.1961, 0.6336, 0.5726], ["O", 0.4594, 0.2037, 0.3349], ["O", 0.7966, 0.7428, 0.7895], ["Nb", 0.8208, 0.4625, 0.418], ["O", 0.3348, 0.9451, 0.5532], ["Nb", 0.4636, 0.7024, 0.4701], ["O", 0.6188, 0.4985, 0.2997], ["O", 0.6876, 0.156, 0.2978], ["Nb", 0.9928, 0.218, 0.5538], ["N", 0.868, 0.3178, 0.4417], ["Nb", 0.1515, 0.0717, 0.5175], ["O", 0.9349, 0.9321, 0.6742], ["Nb", 0.8931, 0.0577, 0.737], ["O", 0.7962, 0.0992, 0.6805], ["N", 0.2617, 0.6458, 0.4633], ["O", 0.2857, 0.1724, 0.5635], ["O", 0.9245, 0.8608, 0.8753], ["Nb", 0.626, 0.6994, 0.7585], ["O", 0.7382, 0.9107, 0.756], ["N", 0.4464, 0.2172, 0.81], ["O", 0.8687, 0.6407, 0.3882], ["O", 0.0251, 0.0843, 0.5839], ["N", 0.8278, 0.9973, 0.3136], ["O", 0.5243, 0.4961, 0.5535], ["Nb", 0.4641, 0.3224, 0.5883], ["O", 0.7896, 0.4974, 0.4868], ["Nb", 0.2098, 0.4469, 0.34], ["O", 0.4498, 0.7936, 0.5328], ["O", 0.1715, 0.9572, 0.843], ["O", 0.1524, 0.8191, 0.3832], ["O", 0.6371, 0.6107, 0.7039], ["N", 0.0325, 0.3195, 0.324], ["N", 0.5174, 0.5505, 0.8018], ["Nb", 0.5029, 0.5783, 0.2836], ["Nb", 0.979, 0.8442, 0.8092], ["Nb", 0.6654, 0.9612, 0.5531], ["O", 0.1083, 0.1952, 0.497], ["O", 0.0192, 0.9441, 0.44], ["O", 0.3889, 0.9565, 0.7799], ["Nb", 0.7282, 0.1745, 0.6398], ["N", 0.5266, 0.2968, 0.5133], ["O", 0.9068, 0.1954, 0.7767], ["O", 0.6001, 0.0711, 0.5086], ["O", 0.0854, 0.1778, 0.692], ["Nb", 0.7416, 0.1387, 0.4539], ["N", 0.9769, 0.8898, 0.5311], ["O", 0.4916, 0.7597, 0.7369], ["O", 0.6303, 0.4345, 0.6277], ["O", 0.0153, 0.5548, 0.4182], ["Nb", 0.8124, 0.2997, 0.7926], ["Nb", 0.6873, 0.8739, 0.3646], ["Nb", 0.9858, 0.8265, 0.3853], ["O", 0.6114, 0.4504, 0.4191], ["O", 0.7004, 0.3734, 0.7644], ["O", 0.2086, 0.9757, 0.6445], ["N", 0.5656, 0.1597, 0.4264], ["Nb", 0.2122, 0.3544, 0.6713], ["N", 0.8115, 0.1579, 0.5743], ["N", 0.0185, 0.0122, 0.7707], ["N", 0.7197, 0.0688, 0.3845], ["Nb", 0.0521, 0.5109, 0.6234], ["O", 0.2369, 0.6188, 0.3578], ["O", 0.0868, 0.74, 0.5059], ["H", 0.6234, 0.9795, 0.2276], ["H", 0.5567, 0.8545, 0.2606], ["H", 0.5916, 0.7314, 0.2089], ["H", 0.9367, 0.944, 0.3137], ["H", 0.1647, 0.2256, 0.8237], ["H", 0.4361, 0.9508, 0.9123], ["H", 0.5594, 0.0997, 0.8912], ["H", 0.9936, 0.9109, 0.8997]]}, "structure_after_r2scan": {"lattice_angstrom": [[11.46, 0.0, 0.0], [-5.73, 9.924, 0.0], [0.0, 0.0, 26.719]], "sites_fractional": [["Mo", 0.1196, 0.6965, 0.0519], ["Se", 0.7873, 0.3643, 0.989], ["Se", 0.7872, 0.3644, 0.1137], ["Mo", 0.2874, 0.0312, 0.0515], ["Se", 0.9538, 0.697, 0.9892], ["Se", 0.9531, 0.6969, 0.1139], ["Mo", 0.1206, 0.1979, 0.0515], ["Se", 0.787, 0.8641, 0.9895], ["Se", 0.7871, 0.8636, 0.114], ["Mo", 0.2866, 0.5307, 0.0513], ["Se", 0.9539, 0.1973, 0.9893], ["Se", 0.9545, 0.198, 0.114], ["Mo", 0.4536, 0.8643, 0.0515], ["Se", 0.1196, 0.5305, 0.9892], ["Se", 0.1202, 0.5301, 0.1139], ["Mo", 0.4536, 0.3643, 0.0514], ["Se", 0.1203, 0.0311, 0.9893], ["Se", 0.1206, 0.0308, 0.1136], ["Mo", 0.6203, 0.6975, 0.0516], ["Se", 0.287, 0.3643, 0.9891], ["Se", 0.2874, 0.3648, 0.1137], ["Mo", 0.7884, 0.031, 0.052], ["Se", 0.4537, 0.6976, 0.9891], ["Se", 0.4526, 0.6976, 0.1131], ["Mo", 0.6207, 0.1987, 0.0514], ["Se", 0.2848, 0.8625, 0.99], ["Se", 0.2872, 0.8643, 0.1139], ["Mo", 0.7872, 0.5306, 0.0513], ["Se", 0.4539, 0.1983, 0.9892], ["Se", 0.4538, 0.1979, 0.1137], ["Mo", 0.9535, 0.8635, 0.0516], ["Se", 0.6205, 0.5311, 0.9891], ["Se", 0.6207, 0.5303, 0.1133], ["Mo", 0.9535, 0.3638, 0.0515], ["Se", 0.6229, 0.0319, 0.9902], ["Se", 0.6207, 0.0318, 0.1135], ["O", 0.8933, 0.3549, 0.6395], ["O", 0.0969, 0.8355, 0.7374], ["O", 0.2603, 0.2941, 0.828], ["O", 0.5757, 0.885, 0.2231], ["N", 0.584, 0.7351, 0.3171], ["O", 0.3758, 0.3902, 0.3599], ["O", 0.4859, 0.5421, 0.4652], ["Nb", 0.5313, 0.1744, 0.7455], ["Nb", 0.6916, 0.4521, 0.6973], ["O", 0.65, 0.1283, 0.7765], ["O", 0.3492, 0.8064, 0.6548], ["N", 0.8015, 0.8285, 0.4054], ["O", 0.0044, 0.6744, 0.8079], ["O", 0.7706, 0.6797, 0.4987], ["Nb", 0.5793, 0.1206, 0.3546], ["O", 0.0719, 0.6294, 0.6663], ["Nb", 0.4126, 0.3646, 0.7852], ["Nb", 0.6082, 0.4808, 0.494], ["O", 0.0631, 0.3849, 0.517], ["O", 0.4754, 0.0234, 0.6941], ["O", 0.6689, 0.2594, 0.6851], ["Nb", 0.3767, 0.9765, 0.6266], ["O", 0.9516, 0.5359, 0.5691], ["O", 0.5138, 0.7904, 0.4097], ["Nb", 0.8568, 0.1601, 0.3262], ["O", 0.0998, 0.3301, 0.6055], ["O", 0.8821, 0.7055, 0.6], ["O", 0.7342, 0.3434, 0.3629], ["O", 0.6544, 0.8163, 0.4948], ["Nb", 0.9223, 0.6588, 0.5366], ["Nb", 0.1364, 0.0024, 0.7126], ["Nb", 0.0383, 0.625, 0.7441], ["O", 0.311, 0.1086, 0.7314], ["Nb", 0.314, 0.7868, 0.3975], ["Nb", 0.0947, 0.452, 0.4532], ["Nb", 0.526, 0.375, 0.3569], ["O", 0.9811, 0.4498, 0.7605], ["O", 0.0029, 0.8928, 0.3252], ["O", 0.5777, 0.6564, 0.2131], ["Nb", 0.8495, 0.8728, 0.4793], ["O", 0.5086, 0.338, 0.7249], ["Nb", 0.9098, 0.8849, 0.6064], ["Nb", 0.3961, 0.8277, 0.7238], ["O", 0.2334, 0.6966, 0.7487], ["O", 0.3162, 0.3925, 0.7314], ["N", 0.4652, 0.018, 0.8894], ["Nb", 0.361, 0.0319, 0.8344], ["Nb", 0.2704, 0.7561, 0.5238], ["N", 0.8369, 0.0439, 0.4925], ["O", 0.587, 0.9964, 0.6095], ["N", 0.7415, 0.8622, 0.5927], ["O", 0.4945, 0.1657, 0.6111], ["O", 0.2923, 0.0721, 0.4703], ["O", 0.3289, 0.4993, 0.2814], ["O", 0.1924, 0.4926, 0.6722], ["O", 0.3583, 0.3498, 0.6297], ["Nb", 0.4696, 0.1067, 0.4858], ["O", 0.1711, 0.3786, 0.4139], ["O", 0.4445, 0.9358, 0.3548], ["O", 0.3642, 0.8913, 0.4566], ["O", 0.824, 0.3128, 0.8565], ["O", 0.8661, 0.5805, 0.711], ["O", 0.2052, 0.6307, 0.5732], ["O", 0.468, 0.1967, 0.3366], ["O", 0.8086, 0.737, 0.788], ["Nb", 0.8265, 0.4527, 0.418], ["O", 0.342, 0.936, 0.5538], ["Nb", 0.4739, 0.6965, 0.4713], ["O", 0.6058, 0.4875, 0.3019], ["O", 0.6949, 0.1484, 0.2973], ["Nb", 0.0021, 0.2109, 0.5544], ["N", 0.8755, 0.3132, 0.4466], ["Nb", 0.1611, 0.0645, 0.5169], ["O", 0.9497, 0.925, 0.6744], ["Nb", 0.9042, 0.054, 0.7373], ["O", 0.8083, 0.0959, 0.6801], ["N", 0.274, 0.6408, 0.4632], ["O", 0.2934, 0.1615, 0.5631], ["O", 0.9292, 0.8527, 0.8755], ["Nb", 0.6369, 0.6924, 0.7584], ["O", 0.7504, 0.9046, 0.755], ["N", 0.4561, 0.2119, 0.8116], ["O", 0.8775, 0.6369, 0.3925], ["O", 0.033, 0.0769, 0.5852], ["N", 0.8389, 0.9954, 0.314], ["O", 0.5496, 0.4993, 0.5561], ["Nb", 0.4768, 0.3172, 0.5891], ["O", 0.7946, 0.4897, 0.4884], ["Nb", 0.2188, 0.4381, 0.3417], ["O", 0.4581, 0.7849, 0.5334], ["O", 0.1775, 0.9479, 0.8434], ["O", 0.1664, 0.8123, 0.3836], ["O", 0.6452, 0.6018, 0.7035], ["N", 0.0444, 0.3146, 0.3227], ["N", 0.5285, 0.5455, 0.8016], ["Nb", 0.5208, 0.5889, 0.2773], ["Nb", 0.9885, 0.8362, 0.8109], ["Nb", 0.6725, 0.9509, 0.5545], ["O", 0.1122, 0.1852, 0.4971], ["O", 0.0334, 0.936, 0.4416], ["O", 0.3988, 0.9539, 0.7791], ["Nb", 0.7367, 0.1688, 0.6401], ["N", 0.5302, 0.2909, 0.5136], ["O", 0.9141, 0.188, 0.7777], ["O", 0.6067, 0.0625, 0.5098], ["O", 0.0954, 0.1721, 0.6933], ["Nb", 0.7499, 0.1323, 0.4562], ["N", 0.9863, 0.8837, 0.5317], ["O", 0.503, 0.7546, 0.7368], ["O", 0.6399, 0.4229, 0.6284], ["O", 0.0211, 0.5429, 0.4155], ["Nb", 0.8214, 0.2938, 0.7929], ["Nb", 0.7001, 0.8744, 0.3652], ["Nb", 0.0009, 0.8203, 0.3872], ["O", 0.6192, 0.4407, 0.4181], ["O", 0.71, 0.3691, 0.765], ["O", 0.2192, 0.968, 0.6449], ["N", 0.5747, 0.1543, 0.4277], ["Nb", 0.2221, 0.3477, 0.6714], ["N", 0.819, 0.1511, 0.5742], ["N", 0.0278, 0.0045, 0.7713], ["N", 0.734, 0.0702, 0.3852], ["Nb", 0.0624, 0.5043, 0.6238], ["O", 0.2529, 0.6154, 0.3597], ["O", 0.0951, 0.7307, 0.5046], ["H", 0.6152, 0.9809, 0.2198], ["H", 0.5826, 0.8693, 0.2583], ["H", 0.5978, 0.7483, 0.2048], ["H", 0.9533, 0.941, 0.3157], ["H", 0.1755, 0.2108, 0.8243], ["H", 0.4359, 0.9399, 0.9133], ["H", 0.565, 0.0853, 0.8932], ["H", 0.9947, 0.8991, 0.9015]]}, "definitions": "The barrier for holes is the channel's valence edge less the insulator's, and that for electrons is the insulator's conduction edge less the channel's. By our own rule, the glass's valence edge passes over one filled level for every 20 anions, which in oxides usually puts it 0.2 to 0.7 eV under the highest, and with nitrogen can put it further. Its conduction edge passes over up to as many empty levels that are spread over fewer than ten atoms.", "run_times": ["r²SCAN and HSE06 on the channel in our DFT code, 2 runs (3 to 12 atoms): 10 to 58 s each on 16 vCPUs (AMD EPYC).", "melt, quench and vibrations of the glass with PET-MAD, 6 runs (101 atoms): 862 to 1,415 s each on 4 vCPUs (AMD EPYC, Intel Xeon).", "r²SCAN relaxation of the glass in our DFT code, 6 runs (101 atoms): 266 to 658 s each on 16 vCPUs (AMD EPYC).", "levels of the glass in our DFT code, once with HSE06 and twice with dielectric-dependent PBE0, 6 runs (101 atoms): 251 to 495 s each on 16 vCPUs (AMD EPYC, Intel Xeon).", "melt and quench of the film with PET-MAD, 16 runs (133 atoms): 826 to 2,323 s each on 4 vCPUs (AMD EPYC, Intel Xeon).", "relaxation of the sheet on the film with PET-MAD and D3, 16 runs (169 atoms): 277 to 820 s each on 4 vCPUs (AMD EPYC, Intel Xeon).", "r²SCAN+rVV10 relaxation of the stack in our DFT code, 16 runs (169 atoms): 82 to 220 s each on 16 vCPUs (AMD EPYC)."]}